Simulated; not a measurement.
{"formula": "FeNi2Zn", "space_group": "Cmmm", "property": "plasma frequency and Fermi velocity", "method": {"name": "r²SCAN", "program": "The DFT code and BoltzTraP2 26.3.1", "known_error": "In our tests on 28 metals, its plasma frequencies missed the measured ones by 13% in the median and were mostly too high, most of all in the magnets Fe and FeSn, at 1.7 and 2.6 times the measured."}, "notes": ["BoltzTraP2 interpolated the bands from 686 irreducible k-points. The sums over the Fermi surface are at 300 K, without spin–orbit coupling. The plasma frequency is Drude's, unscreened. All electrons are taken to have one mean free path λ, which isn't calculated. Correlations that make electrons heavier are left out.", "These are the figures of the magnetic order that is given, and can change much with that order.", "The remaining notes are on the crystal's structure and ground state.", "r²SCAN puts the magnetic metals Cr, Fe and Co too low in energy beside many of their compounds, so one that has been made can seem unstable, most of all where that element is among its competing phases.", "r²SCAN can give a metal moments that are too large, or that the real one lacks, and can choose the wrong order."], "caution": "The crystal's structure or ground state is in some doubt; see the notes after the results.", "structure": {"cell": {"a": 5.33, "b": 6.488, "c": 2.667}, "sites": [["Fe", "2a", 0, 0, 0], ["Ni", "4f", 0.25, 0.25, 0.5], ["Zn", "2b", 0.5, 0, 0]], "relaxed_in": "r²SCAN", "starting_structure": "a calculated one from the Alexandria database"}, "values": {"plasma_frequency_eV": 6.05, "rms_fermi_velocity_1e5_m_per_s": 6.0, "resistivity_times_mean_free_path_1e-16_ohm_m2": 9.96, "lowest_plasma_frequency_eV": 5.71, "highest_plasma_frequency_eV": 6.58, "resistivity_times_mean_free_path_along_best_axis_1e-16_ohm_m2": 8.32, "resistivity_times_mean_free_path_along_worst_axis_1e-16_ohm_m2": 11.7, "spin_polarisation_of_current_percent": 74}, "ground_state": {"method": "r²SCAN", "program": "dft", "energy_above_hull_meV_per_atom": 53, "magnetic_order": "ferromagnetic"}, "notes_on_the_results": {"notes": ["The plasma frequency is 6.58 eV along b, 5.81 along c and 5.71 along a, with a root mean square of 6.05.", "The resistivity times λ is 8.32 × 10⁻¹⁶ Ω m² along b, 10.5 along c and 11.7 along a, with a harmonic mean of 9.96.", "The mean plasma frequency is 5.64 eV for the majority spin and 2.17 eV for the minority spin, which add in squares. In these sums the two spins have 0.16 and 0.29 states per eV and atom, with root-mean-square velocities of 9.45 and 2.68 × 10⁵ m/s. With one relaxation time, the current's spin polarisation is 74%, in favour of the majority spin.", "The remaining notes are on the crystal's structure and ground state.", "Another structure of this formula, one from Alexandria in space group P4/mmm, lies 26 meV per atom below the crystal."]}, "run_times": {"this_property": ["r²SCAN single point with band energies, 3 runs (4 atoms, 4,864 k-points, spin-polarised): from 19 s (bands at 320 k-points) to 31 s (bands at 686 k-points) on 16 vCPUs (Intel Xeon), summing to 73 s.", "BoltzTraP2, band interpolation and Boltzmann transport, 2 runs (4 atoms, 9 bands): 24 s (237 irreducible k-points) and 26 s (686 irreducible k-points) on 4 vCPUs (AMD EPYC).", "Together these used 23 vCPU-minutes."]}}